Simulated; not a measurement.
{"formula": "Ca7InN4", "space_group": "Pbam", "property": "electric field gradients and quadrupole couplings", "method": {"name": "r²SCAN", "program": "dft", "known_error": "In our tests on 74 crystals, none a known magnet or with a U, 83 quadrupole couplings lay typically 10% from the measured ones, but small ones can be far off, and in four salts with nearly degenerate d orbitals Fe's Mössbauer splittings were mostly 1.6 to 3 times too large."}, "notes": ["Spin–orbit coupling is left out, which can move the gradients at and beside In. In our tests it moved some heavy elements' by next to nothing, and Bi's in Bi₂Se₃ by over half.", "The gradients are those of the magnetic state, whose order, uneven filling of the orbitals or slight distortion can give a site a gradient or an asymmetry that the structure's symmetry forbids."], "caution": "Some of these results are doubtful; see the notes after them.", "values": {"sites": null}, "structure": {"cell": {"a": 11.601, "b": 12.006, "c": 3.603}, "sites": [["Ca", "2a", 0, 0, 0], ["Ca", "4g", 0.2354, 0.1717, 0], ["Ca", "4h", 0.0212, 0.7667, 0.5], ["Ca", "4h", 0.2325, 0.929, 0.5], ["In", "2c", 0, 0.5, 0], ["N", "4g", 0.1411, 0.8322, 0], ["N", "4h", 0.13, 0.1019, 0.5]], "relaxed_in": "r²SCAN", "starting_structure": "a calculated one from the Materials Project"}, "ground_state": {"method": "r²SCAN", "program": "dft", "energy_above_hull_meV_per_atom": 9, "magnetic_order": "antiferromagnetic"}, "notes_on_the_results": {"notes": ["The gradients are for atoms at rest. Vzz is the tensor's principal value of largest size, in 10²¹ V/m², and η its asymmetry. C_Q is the size of eQVzz/h, for ¹¹⁵In, which has spin 9/2 and Q = +772 mb (Stone, IAEA, INDC(NDS)-0833, 2021). A site's number counts its element's sites in the structure's order. None is given as a value, since a gradient at In didn't settle.", "The gradient at In didn't settle, since its Vzz of about −5.65 changes by 8.38 on a coarser mesh of k-points.", "Vzz at other sites: Ca1 +1.07, Ca2 +8.95, Ca3 +2.79, Ca4 +2.72, N1 −1.10, N2 +1.47 (with η = 0.82, so of unsure sign).", "At another element's site that isn't called unsure, a coarser mesh of k-points may change the gradient by up to a quarter, or by 0.04 × 10²¹ V/m² where it is small.", "The remaining notes are on the crystal's structure and ground state.", "The crystal's relaxation began in space group P2_12_12 with 24 atoms in the primitive cell, and ended within 0.03 Å of the higher symmetry of space group Pbam.", "Only some starts reach its moments, and DFT often gives such a metal moments that the real one lacks, so this one's may not be real.", "The ground state's bands, in r²SCAN, touch or overlap only slightly, and that functional can close a real gap."]}, "run_times": {"this_property": ["r²SCAN single point with electric field gradients, 2 runs (48 atoms, spin-polarised): 5.1 min (54 k-points) and 5.5 min (90 k-points) on 16 vCPUs (Intel Xeon)."]}}